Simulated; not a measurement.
{"formula": "MnPa2S6", "space_group": "Pnnm", "property": "orbital make-up of the electronic states", "method": {"name": "r²SCAN+rVV10, with Löwdin's projections of the states", "program": "our DFT code", "known_error": "In our tests on 61 crystals, our DFT code and VASP agreed within 0.05 eV on a centre and 1 point on a share nine times in ten, but another choice of orbitals often changes a share by 10 to 60% of itself, and typically moves a centre by 0.1 eV, or by 0.3 for an early metal's d and 0.7 for a metal's p."}, "notes": ["Our DFT code projects the states on free atoms' orbitals, made orthogonal by Löwdin's method, and our own script averages over energy, so counts and shares are approximate.", "A shell's centre is the mean energy of the middle 80% of its filled states, over all its element's atoms, and its marks are the means around their 10% and 90% points. Its count includes its share of the bonds, so a formally empty shell has one too.", "Energies are from the valence-band top, and states are counted down to −12 eV, or −17 for Pa 6d and S 3p. A shell may have gaps between its marks, so its centre is a mean and needn't be a level. Weight in a distant band can pull a mark far out, and the centre too.", "In reality the 5f states of Pa are much changed by spin–orbit coupling and by correlation, which are left out, so their figures are only a rough guide.", "The shares of the highest filled and the lowest empty state are means over any states that are degenerate with them. Those within 0.3 eV can differ, since a flatter band nearby can outweigh that state.", "The rest of the states lies in shells that aren't named, such as most elements' outer s, or in no orbital, as between the atoms. Most metals' empty p shells aren't projected on, so their neighbours' counts and shares take in part of that weight.", "The d shell of Pa is wide enough to take in part of the neighbours' states, so its weight in the filled states can be too high.", "The remaining notes are on the crystal's structure and ground state.", "Few compounds of Pa have been made, so a missing competing phase is likelier than usual.", "Without a U, the gap in r²SCAN+rVV10 of a compound with moments on an open d shell can be several times too narrow.", "With spin–orbit coupling a gap in r²SCAN+rVV10 is usually too narrow, so it needn't be nearer the real one than the gap without.", "r²SCAN+rVV10 can choose the wrong magnetic order, or give one to a crystal that really has none."], "structure": {"cell": {"a": 6.104, "b": 6.395, "c": 11.353}, "sites": [["Mn", "2a", 0, 0, 0], ["Pa", "4f", 0, 0.5, 0.1774], ["S", "4g", 0.2226, 0.3339, 0], ["S", "8h", 0.2478, 0.8361, 0.1582]], "relaxed_in": "r²SCAN+rVV10", "starting_structure": "a calculated one from the Alexandria database"}, "values": {"filled_shells": {"Mn 3d": {"electrons_per_atom": 5.3, "centre_eV": -2.81, "lower_mark_eV": -4.1, "upper_mark_eV": -0.8}, "Pa 6d": {"electrons_per_atom": 2.7, "centre_eV": null, "lower_mark_eV": null, "upper_mark_eV": -1.8}, "Pa 5f": {"electrons_per_atom": 1.7, "centre_eV": -1.86, "lower_mark_eV": -3.8, "upper_mark_eV": -0.8}, "S 3p": {"electrons_per_atom": 4.4, "centre_eV": -2.54, "lower_mark_eV": -4.2, "upper_mark_eV": -1.1}}, "shares_within_0.3_eV_of_the_valence_band_top_percent": {"S 3p": 51, "Mn 3d": 27, "Pa 5f": 15, "Pa 6d": 4, "the rest": 3}, "shares_within_0.3_eV_of_the_conduction_band_bottom_percent": {"Pa 5f": 92, "Pa 6d": 3, "S 3p": 2, "Mn 3d": 2, "the rest": 2}, "shares_of_the_highest_filled_state_percent": {"S 3p": 51, "Mn 3d": 27, "Pa 5f": 16, "Pa 6d": 3, "the rest": 3}, "shares_of_the_lowest_empty_state_percent": {"Pa 5f": 86, "Mn 3d": 6, "Pa 6d": 4, "S 3p": 1, "the rest": 3}}, "ground_state": {"method": "r²SCAN+rVV10", "program": "our DFT code", "energy_above_hull_meV_per_atom": 71, "magnetic_order": "antiferromagnetic"}, "notes_on_the_results": {"notes": ["Part of Pa 6d lies far down, among the s bands, which pull its lower mark down to −12.4 eV, and can pull its centre too, which comes out at −4.87 eV, so neither is given as a value."]}, "run_times": {"this_property": ["Our DFT code, r²SCAN+rVV10 single point with density of states (18 atoms, 48 k-points, 405-point k-mesh for the density of states, spin-polarised): 3.5 min on 16 vCPUs (Intel Xeon)."]}}